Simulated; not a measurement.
{"step": "AlCpCl2* → AlCpCl* + Cl*", "abbreviations": {"Cp": "cyclopentadienyl, C5H5"}, "face": "NiAl(100)", "about": "Part of a network of reactions for the thermal atomic layer deposition of NiAl on itself. The slab was cut from the crystal at rev-vdW-DF2's lattice (a = 2.881 Å), and is 8.6 Å thick, with its lowest 57% of atoms held and Al outermost. In rev-vdW-DF2 its surface energy is 26% above that of the lowest face that was tried, (110), at chemical potentials midway between those of the film's equilibria with its two neighbouring solids. In rev-vdW-DF2's tests of this slab with Cl, CO and an adatom, a finer k-mesh than the energies' moved an energy of adsorption by up to 0.02 eV (1.4%), a wider cell (where the site was the same) by 0.007 eV (0.4%), and more held layers by 0.03 eV (1.9%), where the percentages are of those energies' mean size.", "method": "Plane-wave PAW DFT in our DFT code. rev-vdW-DF2 made the structures and vibrations, from starts that learned potentials proposed, and r²SCAN+rVV10, optB88-vdW and RPBE are single points on those structures. optB88-vdW is close kin to rev-vdW-DF2, so their agreement shows little, and RPBE has no dispersion, so it binds large fragments too weakly. A star marks what is adsorbed. Each fragment is alone in its cell on a clean face, where a film that grows is crowded and rough. Energies are electronic, with no zero-point energy unless they say so. The slab is Al48Ni36, with its lowest 48 atoms held, in a cell of 1.00 nm² by 25 Å, with a dipole correction. Its k-mesh is 2×2 shifted for structures and 3×3 shifted for energies, which are extrapolated from a Gaussian smearing of 0.2 eV. Each energy had a search for lower electronic states. rev-vdW-DF2's also tested for a magnet, and the other methods have spin only where it found one. Wavenumbers are with the slab held still, so by the reduced mass the stretch of a bond to one of its atoms is too low, by up to about half where that atom is much the lighter. Reactants and products are each at their lowest found, and apart, from runs that aren't among those timed here. Free molecules and solids were relaxed in rev-vdW-DF2 too, in cells and meshes of their own, and each method has one cutoff for them and the slab. Atoms count as bonded within 1.22 times the sum of their covalent radii plus 0.1 Å, and hollows of different stacking aren't told apart.", "search": "The learned potential PET-MAD began 18 scans and 40 guesses with the bonds half made, and refined the lowest, which it also tried at 24 other places. Another learned potential climbed from 32 copies of the lowest tops. DFT tried 3 of the lowest paths, and a lower one may exist. Moves between sites and conformers are taken to be faster than the step. One calculator jumped between all these structures, which is the likely cause of any warning on its trajectory's energy.", "known_errors": ["Against 15 barriers of small molecules on Ru, Rh, Ir and NiAl, derived from measurements (three are those of functionals that match molecular beams, one of them RPBE), the mean absolute error was 0.41 eV (46% of the mean size) in rev-vdW-DF2, 0.50 (55%) in r²SCAN+rVV10, 0.35 (39%) in optB88-vdW and 0.16 (18%) in RPBE. On average rev-vdW-DF2 put the 7 from the gas 0.56 eV (77%) too low, the 5 splittings on the surface 0.29 eV (31%) too low and the 3 recombinations 0.28 eV (22%) too high. In rev-vdW-DF2, 29 differences between them of over 0.2 eV (0.87 on average) were 58% off, and 86% had the right sign. So rev-vdW-DF2 missed our pass mark (0.2 eV and 25%, with differences under 50% off and 85% right in sign). RPBE met it. Trends between faces are barely tested. No measured case had a halogen, a precursor or a large ligand, or was on Mo or a silicide.", "In all 26 whole reactions that were checked against tabulated enthalpies (of metal halides, carbonyls and RuO₄), all four methods put the way from the gaseous precursor to the film too far uphill, by a mean 1.6 to 1.9 eV a molecule (47% to 57% of the mean size). Their spread doesn't show this error, and how it's shared among the steps is unknown.", "A random 162 steps were searched again on PET-MAD alone, about three times as hard and from another seed. In rev-vdW-DF2 its top was over 0.1 eV lower (about 14% of a typical barrier) in 24, and that much higher in 11. Only 10 of the lower ones were converged saddles that lead to the products, and those were at most 0.5 eV lower.", "As a test of the program alone, VASP made r²SCAN+rVV10 single points on the same structures for 1099 steps of smaller fragments without spin. Its barriers differed from our DFT code's by a mean 0.004 eV (0.6% of their mean size), and by at most 0.03."], "outcome": "The top is a saddle that was converged on DFT's forces, with a negative curvature along its mode. DFT relaxations from its two sides gave the structures before and after it. Those could stop at 0.05 eV/Å, so either may be a shelf and no true minimum.", "top_above_the_reactants_eV": {"rev-vdW-DF2": 0.32, "r²SCAN+rVV10": 0.35, "optB88-vdW": 0.33, "RPBE": 0.34, "range": "0.03 eV, 9% of their mean size (0.03 eV without RPBE)"}, "top_above_the_free_molecule_eV": {"rev-vdW-DF2": -2.92, "r²SCAN+rVV10": -2.87, "optB88-vdW": -3.05, "RPBE": -1.37, "range": "1.68 eV, 66% of their mean size (0.18 eV without RPBE)", "signs": "agree"}, "reaction_energy_eV": {"rev-vdW-DF2": -0.22, "r²SCAN+rVV10": -0.29, "optB88-vdW": -0.17, "RPBE": -0.05, "range": "0.24 eV, 132% of their mean size (0.12 eV without RPBE)", "signs": "agree"}, "rates": {"about": "By transition-state theory, at kT/h over the highest in free energy of the top and the two sides, with no tunnelling, diffusion or count of equivalent paths. Where two fragments meet, a constant is per site, and is to be multiplied by both coverages. The adsorbate's atoms vibrate harmonically on a rigid slab, with imaginary modes and those under 50 cm⁻¹ raised to that, which understates the entropy of what is loosely bound.", "°C": [200, 300, 400], "forward": {"rev-vdW-DF2_zero_point_change_to_the_top_eV": -0.01, "rev-vdW-DF2_prefactor_over_the_top_at_300_°C_per_s": "5.0e+12", "log10_rate_constant_per_s": {"rev-vdW-DF2": [9.4, 10.0, 10.4], "r²SCAN+rVV10": [9.1, 9.7, 10.2], "optB88-vdW": [9.3, 9.9, 10.3], "RPBE": [9.2, 9.8, 10.3], "range": [0.3, 0.3, 0.2], "range_without_RPBE": [0.3, 0.3, 0.2]}}, "backward": {"rev-vdW-DF2_zero_point_change_to_the_top_eV": -0.01, "rev-vdW-DF2_prefactor_over_the_top_at_300_°C_per_s": "8.1e+12", "log10_rate_constant_per_s": {"rev-vdW-DF2": [7.2, 8.2, 8.9], "r²SCAN+rVV10": [6.2, 7.3, 8.2], "optB88-vdW": [7.6, 8.6, 9.2], "RPBE": [8.9, 9.6, 10.1], "range": [2.7, 2.3, 1.9], "range_without_RPBE": [1.4, 1.3, 1.0]}}, "from_the_gas": {"about": "Of an ideal gas that is trapped at every collision, and then either leaves or takes this step, on 15 sites a nm².", "collisions_per_site_and_s_at_10_Pa": [6300.0, 5700.0, 5300.0], "log10_chance_per_collision": {"rev-vdW-DF2": [0.0, 0.0, 0.0], "r²SCAN+rVV10": [0.0, 0.0, 0.0], "optB88-vdW": [0.0, 0.0, 0.0], "RPBE": [0.0, 0.0, 0.0], "range": [0.0, 0.0, 0.0], "range_without_RPBE": [0.0, 0.0, 0.0]}}}, "in_rev-vdW-DF2": {"apart": {"AlCpCl2*": "Al to 1 Al; C to 1 Al (×4); Cl to 1 Al", "AlCpCl*": "Al to 3 Al; C to 1 Al (×4); Cl to 1 Al", "Cl*": "Cl to 2 Al"}, "along_the_path": {"before": {"eV_against_the_top_on_the_structures_mesh": -0.34, "parting_Al1–Cl12_Å": 2.39, "bonded": "Al to 1 Al; C to 1 Al (×4); Cl to 1 Al"}, "top": {"eV_against_the_top_on_the_structures_mesh": 0.0, "parting_Al1–Cl12_Å": 3.2, "bonded": "Al to 1 Al; C to 1 Al (×4); Cl to 2 Al"}, "after": {"eV_against_the_top_on_the_structures_mesh": -0.01, "parting_Al1–Cl12_Å": 3.51, "bonded": "Al to 1 Al; C to 1 Al (×4); Cl to 2 Al"}}, "at_the_top": {"bonds_to_the_slab_Å": {"Al1–Al(s)": [2.64], "C4–Al(s)": [2.04], "C6–Al(s)": [2.04], "C8–Al(s)": [2.04], "C10–Al(s)": [2.04], "Cl12–Al(s)": [2.35, 2.62]}, "own_bonds_Å": {"Al1–C2": 2.0, "C2–C4": 1.54, "C4–C6": 1.57, "C6–C8": 1.56, "C2–C10": 1.54, "C8–C10": 1.56, "Al1–Cl13": 2.13}, "bader_charge_e": -3.41, "bader_charges_e": {"Al1": 1.35, "C2": -0.63, "C4": -0.59, "C6": -0.62, "C8": -0.61, "C10": -0.61, "Cl12": -0.85, "Cl13": -0.82}, "work_function_eV": {"clean": 4.22, "with_it": 4.92}, "largest_move_of_a_slab_atom_Å": 0.15, "wavenumbers_cm-1": "65i 37 60 93 116 127 178 195 221 245 293 370 420 456 504 531 614 664 707 775 831 882 888 924 930 977 994 1000 1041 1121 1135 1177 1188 1212 2828 2900 2920 2937 2953", "structure_Å": "Al1 0.00 0.00 2.44; C2 1.83 -0.77 2.66; H3 2.02 -0.88 3.75; C4 3.05 -0.12 1.98; H5 3.44 0.74 2.54; C6 4.11 -1.27 1.87; H7 4.79 -1.26 2.74; C8 3.28 -2.60 1.85; H9 3.57 -3.25 2.70; C10 1.79 -2.15 1.97; H11 1.17 -2.90 2.50; Cl12 1.03 3.00 2.00; Cl13 -1.14 0.61 4.14; Al(s) -1.22 -0.32 0.13; Al(s) 2.77 0.42 0.04; Al(s) 5.15 -1.17 0.12; Al(s) 3.54 -3.56 0.07; Al(s) 1.17 -1.98 0.03; Al(s) 1.96 4.38 -0.03; Al(s) 0.35 2.05 -0.04"}}, "notes": ["No barrier was sought between the gas and its adsorbed state."], "doubts": ["Some of these results are doubtful; see the notes after them."], "notes_on_the_results": {"doubts": ["AlCpCl2* has a ring that lies on the slab, and holds its Al by only one carbon, so it's well on the way to splitting.", "AlCpCl* has a ring that lies on the slab, and holds its Al by only one carbon, so it's well on the way to splitting."]}, "run_times": ["a search for a fragment's poses with the learned potential PET-MAD (97 atoms): 1,122 s on 16 vCPUs (Intel Xeon).", "a search for a step's saddles with the learned potential PET-MAD (97 atoms): 829 s on 16 vCPUs (Intel Xeon).", "rev-vdW-DF2 search for a saddle and its ends in our DFT code, with the learned potential PET-MAD choosing the steps, 2 runs (97 atoms): 453 to 926 s each on 16 vCPUs (AMD EPYC, Intel Xeon).", "rev-vdW-DF2 relaxation of a slab in our DFT code (84 atoms): 53 s on 16 vCPUs (Intel Xeon).", "rev-vdW-DF2 single point on a slab in our DFT code, with a search for lower electronic states, 3 runs (84 to 97 atoms): 25 to 516 s each on 16 vCPUs (AMD EPYC, Intel Xeon).", "r²SCAN+rVV10 single point on a slab in our DFT code, with a search for lower electronic states, 2 runs (84 to 97 atoms): 214 to 508 s each on 16 vCPUs (Intel Xeon).", "optB88-vdW single point on a slab in our DFT code, with a search for lower electronic states, 2 runs (84 to 97 atoms): 37 to 127 s each on 16 vCPUs (AMD EPYC, Intel Xeon).", "RPBE single point on a slab in our DFT code, with a search for lower electronic states, 2 runs (84 to 97 atoms): 58 to 168 s each on 16 vCPUs (Intel Xeon).", "searches for saddles and their ends with a learned potential, and not DFT (97 atoms): 23 s on one shared H100.", "rev-vdW-DF2 force constants of an adsorbate by finite differences in our DFT code, 3 runs (97 atoms): 438 to 512 s each on 16 vCPUs (AMD EPYC, Intel Xeon)."]}